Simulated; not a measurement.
{"formula": "VMoFe2", "space_group": "P4/mmm", "property": "optical response and colour of a metal", "method": {"name": "r²SCAN", "program": "dft", "known_error": "In our tests on 21 metals, its reflectance near 633 nm missed the measured one by 4 percentage points in the median, but by 19 to 28 in copper, TiN and AuAl₂, and in an earlier test by 38 in VN."}, "notes": ["The spectrum is that of independent particles, without local fields or spin–orbit coupling. The free electrons' damping isn't calculated, but taken as 0.1 eV. The transitions between bands are smeared by 0.1 eV, and their lifetimes, which would smooth peaks and dips, are left out.", "A reflectance is a flat surface's at normal incidence, and the colour is that of its mirror reflection in daylight. They and ε are means over polarisations. The film is free-standing and has that mean ε, and the sunlight is AM1.5G. The sphere is far smaller than the wavelength, and a value for a range is a mean over photon energy. The dip is the lowest clear local minimum from 390 to 750 nm, and its place is only rough.", "These are the figures of the magnetic order that is given, and can change much with that order. The plasma energy and colour can be far off if the moments are false.", "The lowest plasmon is taken as the first energy at which ε₁ rises through zero with an ε₂ under 2, or under 5 if that zero is sharp. The strongest peak of energy loss can lie far higher. Over 8 eV ε₁ often grazes zero, so the plasmon can be many eV wide, and another zero could have counted. Its energy hasn't been tested against measurement.", "The remaining notes are on the crystal's structure and ground state.", "r²SCAN puts the magnetic metals Cr, Fe and Co too low in energy beside many of their compounds, so one that has been made can seem unstable, most of all where that element is among its competing phases.", "r²SCAN can give a metal moments that are too large, or that the real one lacks, and can choose the wrong order."], "structure": {"cell": {"a": 2.97, "c": 5.996}, "sites": [["V", "1a", 0, 0, 0], ["Mo", "1b", 0, 0, 0.5], ["Fe", "2h", 0.5, 0.5, 0.236]], "relaxed_in": "r²SCAN", "starting_structure": "a calculated one from the Alexandria database"}, "values": {"unscreened_plasma_energy_of_free_electrons_eV": 4.86, "least_unscreened_plasma_energy_over_polarisations_eV": 4.36, "polarisation_of_plasmon_and_onset": "across c", "lowest_plasmon_eV": 9.48, "interband_onset_eV": null, "reflectance_percent": {"450 nm": 53, "550 nm": 51, "633 nm": 58, "650 nm": 59}, "permittivity_at_633_nm": {"ε1": -2.9, "ε2": 22}, "dip_in_reflectance": {"wavelength_nm": 530, "reflectance_percent": 51}, "interband_ε2": {"0.5 eV": 52, "0.75 eV": 47, "1 eV": 42, "1.25 eV": 39, "1.5 eV": 38, "2 eV": 21, "3 eV": 22, "5 eV": 10}, "plasmonic_quality_−ε1/ε2_at_633_nm": 0.13, "colour_CIELAB": {"L*": 77, "a*": 4, "b*": 0, "C*": 4}, "sunlight_absorbed_by_an_opaque_piece_percent": 39, "daylight_through_a_10_nm_film_percent": 22, "width_of_hyperbolic_range_eV": 0.0, "absorption_of_a_small_sphere_in_water_um2_per_um3": {"400 to 700 nm": 11, "700 to 1350 nm": 3.8}, "mean_interband_ε2_from_800_to_2500_nm": 43}, "ground_state": {"method": "r²SCAN", "program": "dft", "energy_above_hull_meV_per_atom": 186, "magnetic_order": "ferrimagnetic"}, "notes_on_the_results": {"notes": ["The free electrons' plasma energy is 4.86 eV (5.1 across c and 4.4 along c). The plasmon is given for light polarised across c, where the crystal conducts best. That polarisation's ε₁ first rises through zero at 2.07 eV, but with an ε₂ of 20 that is too damped to count as a plasmon. The lowest zero that is sharp, or has little loss, is the plasmon at 9.48 eV.", "Up to 8 eV, the mean ε₂ of the transitions between bands has a local peak of 25 at 3.6 eV. For light polarised across c, the ε₂ of the transitions between bands is already over 1 at 0.3 eV, the lowest energy that is looked at, so no onset is given. A clear window, in which it stays under 1 just above the plasmon, is looked for only where the plasmon lies under 5 eV.", "At 633 nm, depending on the polarisation, it reflects 57% across c and 60% along c, a contrast of 3 points.", "The absorption of a small sphere of it in water has no strong, clear peak between 0.5 and 5 eV, but rises to 51 μm² per μm³ by 5 eV. The sphere's plasmon needs ε₁ near −3.5 and a small ε₂.", "From 0.90 eV to 1.49 eV, ε₁ is negative for one polarisation and positive for another, and that is the widest of several such stretches. But to count as hyperbolic it has to be larger in size than ε₂ in both, and no such range is 0.05 eV wide. Within that stretch it comes nearest at 1.24 eV, where ε is −4.7 + 40i across c and 7.0 + 42i along c."]}, "run_times": {"this_property": ["r²SCAN single point with independent-particle optics (4 atoms, 3,872 k-points, 968-point k-mesh for the optics, 70 bands, k·p interpolation between the k-points, spin-polarised): 2.4 min on 4 vCPUs (Intel Xeon)."]}}